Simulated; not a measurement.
{"formula": "Tl3Ac2BiS6", "space_group": "C2/m", "property": "effective masses", "method": {"name": "r²SCAN+rVV10 without spin–orbit coupling or phonons, as the bare bands' conductivity masses, averaged over each edge's carriers at 300 K", "program": "The DFT code and BoltzTraP2 26.3.1", "known_error": "Without spin–orbit coupling, masses in compounds of Tl, Pb, Bi, Po or At can be far off, and in our tests on two lead chalcogenides were about four times the measured ones or more."}, "notes": ["A carrier's mass is the harmonic mean over directions.", "The distance to the next band is the least at one k-point, among the states within 0.1 eV of the edge.", "Spin–orbit coupling on its heavy atoms can change the masses markedly.", "Coordinates of k are in the reciprocal axes of the conventional cell.", "The remaining notes are on the crystal's structure and ground state.", "Without spin–orbit coupling, the gap in r²SCAN+rVV10 of a compound of Pb, Bi or Po can be far wider than the real one, as it is in PbTe and Bi₂Te₃.", "With spin–orbit coupling a gap in r²SCAN+rVV10 is usually too narrow, so it needn't be nearer the real one than the gap without."], "structure": {"cell": {"a": 7.461, "b": 12.905, "c": 7.741, "beta": 108.7}, "sites": [["Tl", "2a", 0, 0, 0], ["Tl", "4g", 0, 0.3324, 0], ["Bi", "2d", 0, 0.5, 0.5], ["Ac", "4h", 0, 0.1666, 0.5], ["S", "4i", 0.2518, 0, 0.7175], ["S", "8j", 0.2311, 0.3398, 0.7122]], "relaxed_in": "r²SCAN+rVV10", "starting_structure": "a calculated one from the Alexandria database"}, "values": {"electron_mass_mₑ": 0.29, "electron_masses_by_direction_mₑ": {"at 2° from [10−1]": 0.15, "at 4° from [101]": 0.46, "along b": 0.62}, "electron_density_of_states_mass_mₑ": 0.33, "effective_density_of_conduction_states_at_300_K_per_cm3": 4.9e+18, "conduction_bottom_at": "zone-boundary point k = (0, 1, 0)", "distance_to_the_next_conduction_band_eV": 0.75, "hole_mass_mₑ": 0.64, "hole_masses_by_direction_mₑ": {"at 2° from c": 0.54, "at 2° from the normal to the bc plane": 0.65, "along b": 0.75}, "hole_density_of_states_mass_mₑ": 0.63, "effective_density_of_valence_states_at_300_K_per_cm3": 1.3e+19, "valence_top_at": "zone-boundary point k = (0, 0, 0.5)", "distance_to_the_next_valence_band_eV": 0.6}, "ground_state": {"method": "r²SCAN+rVV10", "program": "dft", "energy_above_hull_meV_per_atom": 40, "magnetic_order": "none"}, "run_times": {"this_property": ["r²SCAN+rVV10 single point with band energies, 6 runs (12 atoms, 3×3×3 k-mesh): from 19 s (bands at 53 k-points) to 56 s (bands at 239 k-points) on 16 vCPUs (Intel Xeon), summing to 4.7 min.", "BoltzTraP2, band interpolation and Boltzmann transport (12 atoms, 2 bands, 761 irreducible k-points): 32 s on 4 vCPUs (AMD EPYC).", "Together these used 77 vCPU-minutes."]}}